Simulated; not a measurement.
{"formula": "LiB3O5", "space_group": "Pna2_1", "property": "the gap in a hybrid made for molecules, with unscreened exchange at long range", "method": {"name": "a long-range corrected hybrid, starting from the crystal as relaxed in r²SCAN", "program": "dft", "settings": {"hybrid": "CAM-B3LYP"}, "run_in": "CAM-B3LYP", "as_run": ["The DFT code calculated the crystal as relaxed in r²SCAN, with no atom moved, in CAM-B3LYP, which has 19% exact exchange at short range and 65% at long range, with parameters fitted to molecules."], "in_general": "CAM-B3LYP (Yanai et al., 2004) and LC-ωPBE (Vydrov and Scuseria, 2006) lack a crystal's screening. Spin–orbit coupling and zero-point motion are left out. Allowing for those, in our tests CAM-B3LYP's gaps were 1 to 3 eV too wide in semiconductors and main-group oxides, and LC-ωPBE's 4 to 5, reaching 5 and 7 with partly filled d shells. CAM-B3LYP was within about 1 eV in alkali halides and alkaline-earth fluorides. The DFT code gives the levels and the moments. Our own scripts find the band edges, taking levels between the k-mesh's points from a like hybrid of shorter range."}, "notes": ["The DFT code calculated the crystal as relaxed in r²SCAN, with no atom moved, in CAM-B3LYP, which has 19% exact exchange at short range and 65% at long range, with parameters fitted to molecules."], "structure": {"cell": {"a": 8.384, "b": 7.346, "c": 5.188}, "sites": [["Li", "4a", 0.0826, 0.0684, 0], ["B", "4a", 0.0093, 0.6647, 0.1367], ["B", "4a", 0.1576, 0.7486, 0.7589], ["B", "4a", 0.1949, 0.4422, 0.9405], ["O", "4a", 0.0589, 0.7986, 0.9628], ["O", "4a", 0.0853, 0.5032, 0.141], ["O", "4a", 0.1164, 0.2941, 0.7932], ["O", "4a", 0.1601, 0.8733, 0.5635], ["O", "4a", 0.2405, 0.5901, 0.7595]], "relaxed_in": "r²SCAN", "starting_structure": "a measured one from the Crystallography Open Database"}, "values": {"band_gap_by_CAM-B3LYP_in_eV": 11.61}, "notes_on_the_results": {"notes": ["Band gap (CAM-B3LYP): 11.61 eV, direct, at Γ. r²SCAN's own gap is 7.16 eV, and direct."]}, "run_times": {"this_calculation": ["CAM-B3LYP single point (36 atoms, 24 k-points): 57 s on 16 vCPUs (Intel Xeon).", "The DFT code, double-range-separated hybrid single point with band energies (36 atoms, 24 k-points, bands at 4 k-points): 97 s on 16 vCPUs (Intel Xeon).", "Together these used 41 vCPU-minutes."]}}